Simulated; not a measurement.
{"formula": "CaVO3", "space_group": "P-1", "property": "surface energy and band edges", "of": {"face": "(0 0 1)", "termination": "Ca, with 3 O at 0.92 Å beneath it as cut"}, "method": {"name": "r²SCAN+U (U = 1 eV on V) on a slab, with HSE06 for the band edges that are marked so", "program": "dft", "known_error": "Magnets with a gap are untested, and on ten faces of other crystals ionisation energies were on average 0.8 eV too low in r²SCAN and 0.4 eV off in HSE06, and up to 1.7 and 1.1 too low. No slab in those tests had a U."}, "notes": ["The slab was started in the crystal's magnetic order, and no other was tried at the face.", "The band edges are the crystal's own, and leave out the face's states in the gap.", "The moments are sizes, for each element's outermost atoms, however deep those lie. Each is within a sphere whose radius is about 0.4 of its atom's shortest bond, so a change in that bond at the face changes the value by that alone.", "The cut breaks 25.0 Ca–O (2.36 to 2.49 Å) bonds per nm², for the two new faces together.", "In the slab's middle, the orbitals that have a U started from the crystal's own filling. Near its faces they went on from a thinner slab's, which had started from that too. The free atoms were slightly shaken. The outer ions' other fillings weren't searched, and one may lie lower.", "The slab is bare and stoichiometric. A learned potential (PET-OMat) chose its cut and starting positions, from which r²SCAN+U relaxed it, with its middle held. A reconstruction may have been missed.", "The remaining notes are on the crystal's structure and ground state.", "r²SCAN+U can choose the wrong magnetic order, or give one to a crystal that really has none.", "A U can give moments to a compound with one d electron that really has none, as it does the metal SrVO₃, and VO₂, whose ions really pair."], "caution": "Some of these results are doubtful; see the notes after them.", "structure": {"cell": {"a": 5.181, "b": 5.254, "c": 5.745, "alpha": 62.97, "beta": 65.97, "gamma": 61.8}, "sites": [["Ca", "2i", 0.1436, 0.1322, 0.0939], ["V", "2i", 0.3544, 0.3322, 0.4599], ["O", "2i", 0.0826, 0.4678, 0.2763], ["O", "2i", 0.3088, 0.9367, 0.7155], ["O", "2i", 0.4925, 0.6859, 0.274]], "relaxed_in": "r²SCAN+U (U = 1 eV on V)", "starting_structure": "a calculated one from the Alexandria database", "slab": {"atoms": 50, "thickness_A": 24.8, "surface_cell": {"a": 5.18, "b": 5.25, "gamma": 61.8}}}, "values": {"surface_energy_J_per_m2": 0.97, "ionisation_energy_eV": 2.97, "electron_affinity_eV": 1.65, "ionisation_energy_hse06_eV": 4.01, "electron_affinity_hse06_eV": 1.12, "gap_at_face_eV": 1.13, "filled_surface_states_above_valence_top_eV": 0.18, "tensile_surface_stress_averaged_over_directions_N_per_m": 0.3, "outer_atoms_move_out_from_slab_middle_A": {"Ca": -0.42}, "moment_within_spheres_of_topmost_atoms_μB": {"V": 0.76}, "their_moment_within_spheres_in_the_crystal_μB": {"V": 0.78}}, "ground_state": {"method": "r²SCAN+U", "program": "dft", "energy_above_hull_meV_per_atom": 65, "magnetic_order": "ferromagnetic", "kind_of_order_is_decided_in_this_method": false}, "notes_on_the_results": {"notes": ["In HSE06 the crystal and the slab may have their open shells in different states, so its band edges are less sure.", "The remaining notes are on the crystal's structure and ground state.", "The crystal lies 65 meV per atom above another structure of this formula, one from the Materials Project in space group P2_1/c.", "The magnetic order is undecided, since the lowest states are too close to rank with confidence.", "The gap depends on the order: in r²SCAN+U and on the same k-points, another state, with opposed spins and no net moment, has a gap that is 0.12 eV wider."]}, "run_times": {"this_property": ["The learned potential PET-OMat, first guess at the structure, which DFT may not use (10 atoms): 7 s on 4 vCPUs (AMD EPYC).", "The learned potential PET-OMat, screening and relaxations of candidate slabs, 3 runs (at most 96 atoms): from 65 s (1 face) to 7.5 min (14 faces) on 16 vCPUs, summing to 11 min.", "r²SCAN+U relaxation in a fixed cell, 11 runs (spin-polarised): from 17 s (10 atoms, 80 k-points, 6 steps) to 2.0 min (50 atoms, 12 k-points, cell with vacuum, 9 steps) on 16 vCPUs (AMD EPYC), summing to 11 min.", "r²SCAN+U single point, 3 runs (10 atoms, spin-polarised): from 12 s (80 k-points) to 15 s (112 k-points) on 4 vCPUs (AMD EPYC), summing to 41 s.", "r²SCAN+U single point, 12 runs (spin-polarised, cell with vacuum): from 17 s (30 atoms, 9 k-points) to 48 s (50 atoms, 16 k-points) on 16 vCPUs (AMD EPYC), summing to 6.0 min.", "r²SCAN+U single point with band energies, 4 runs (50 atoms, 16 k-points, bands at 38 k-points, spin-polarised, cell with vacuum): 2.2 to 3.0 min each on 16 vCPUs (AMD EPYC), summing to 9.9 min.", "r²SCAN+U single point with band energies (10 atoms, 4×4×4 k-mesh, bands at 1 k-point, spin-polarised): 12 s on 4 vCPUs (AMD EPYC).", "HSE06 single point with band energies (10 atoms, 4×4×4 k-mesh, bands at 3 k-points, spin-polarised): 39 s on 16 vCPUs (AMD EPYC).", "HSE06 single point, 4 runs (30 atoms, 9 k-points, spin-polarised, cell with vacuum): 11 to 18 min each on 16 vCPUs, summing to 57 min.", "Together these used 26 vCPU-hours.", "These runs were for 4 cuts of its faces together."]}}